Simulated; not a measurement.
{"formula": "BaRh3GeB", "space_group": "Cmcm", "property": "Bader charges", "method": {"name": "r²SCAN, with Bader's analysis of the density", "program": "our DFT code", "known_error": "In our tests on over 100 crystals, our DFT code's and VASP's mean charges of an element differed by 0.01 e in the median, and by about 0.3 e at most, in perchlorates, where our DFT code's match a calculation with all the electrons."}, "notes": ["Sites are numbered by element in the order of the structure's list, and are given only where an element's atoms differ by 0.05 e or more.", "A Bader charge is not an oxidation state: in a salt it's usually smaller, and in an alloy it also counts how the atoms share the space.", "Our own script averages the atoms' charges, and gives any maximum of the density on a bond between two like atoms of a non-metal or metalloid to those atoms.", "Electrons between the atoms, as in an electride, count as an atom's unless the density has a maximum there."], "structure": {"cell": {"a": 5.901, "b": 12.459, "c": 5.839}, "sites": [["Ba", "4c", 0, 0.25, 0.25], ["Rh", "4c", 0, 0.6963, 0.25], ["Rh", "8e", 0.2595, 0, 0], ["Ge", "4c", 0, 0.8945, 0.25], ["B", "4c", 0, 0.5344, 0.25]], "relaxed_in": "r²SCAN", "starting_structure": "a calculated one from the Alexandria database"}, "values": {"mean_charges_e": {"Ba": 1.21, "Rh": -0.48, "Ge": 0.1, "B": 0.14}, "charges_of_unlike_sites_e": {"Rh1": -0.68, "Rh2": -0.38}, "mean_basin_volumes_Å3": {"Ba": 23.5, "Rh": 19.8, "Ge": 17.1, "B": 7.5}}, "ground_state": {"method": "r²SCAN", "program": "our DFT code", "energy_above_hull_meV_per_atom": 84, "magnetic_order": "none"}, "run_times": {"this_property": ["Our DFT code, r²SCAN single point with Bader charges (12 atoms, 432 k-points): 36 s on 16 vCPUs (Intel Xeon)."]}}